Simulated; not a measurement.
{"formula": "Ge3N4", "space_group": "Fd-3m", "property": "point defect", "of": {"defect": "O on N's site"}, "method": {"name": "HSE06 supercell at one k-point, with the atoms held where r²SCAN left them after a search in PBEsol, and corrected for its size", "program": "VASP 6.6.1, with our DFT code for the band gap and the permittivities, and pydefect 0.10.1 for the correction", "known_error": "Twenty donors' levels were 0.13 eV from measured ones on average, but the eight deeper than 0.1 eV were 0.3 off and the worst 1.2."}, "notes": ["Charges from +1 to −1 were calculated, in a supercell of 84 atoms whose images lie 10.1 Å apart. There, at one mean-value k-point, away from Γ, VASP relaxed nine defect structures with PBEsol, and then, with r²SCAN, the best at each charge that the defect held. A relaxation stops, often at its first step in the second functional, once it is predicted to gain under 4 meV more in the first or 8 meV in the second, and that gain is counted. One that runs out of steps may have up to 50 meV left. The size correction (after Kumagai and Oba) uses a static permittivity of 14.8.", "Only the nearest neighbours are listed, so longer bonds may be left out.", "The remaining notes are on the crystal's structure and ground state.", "The gap in r²SCAN is typically 20 to 30% too narrow, by our tests."], "caution": "Some of these results are doubtful; see the notes after them.", "values": {"host_band_gap_eV": 3.44, "stable_charges": [1, -1], "further_charges_may_be_stable": true, "transition_levels": [{"charges": "+1/-1", "above_valence_band_eV": 3.38, "below_conduction_band_eV": 0.06}]}, "structure": {"origin_choice": 2, "cell": {"a": 8.215}, "sites": [["Ge", "8a", 0.125, 0.125, 0.125], ["Ge", "16d", 0.5, 0.5, 0.5], ["N", "32e", 0.2581, 0.2581, 0.2581]], "relaxed_in": "r²SCAN", "starting_structure": "a calculated one from the Materials Project"}, "ground_state": {"method": "r²SCAN", "program": "our DFT code", "energy_above_hull_meV_per_atom": 108, "magnetic_order": "none"}, "notes_on_the_results": {"notes": ["VASP then ran HSE06 on three of the defect's structures and on the perfect cell, with the atoms held. Those are the states that were stable in r²SCAN or might become so, and the hybrid hasn't tested any other charge. The valence-band top is the perfect cell's highest level, moved by r²SCAN's step from its k-point to the true top, and the gap of 3.4 eV is HSE06's by our DFT code.", "As the Fermi level rises through the gap, the defect's charge goes from +1 to −1. (+1/−1) lies 3.38 eV above the valence-band top and 0.06 eV below the conduction-band bottom. It takes more than one electron at once, but there the charge 0 lies 0.03 eV higher by a hydrogen-like estimate, so near that a negative U isn't shown.", "Counting from the valence-band top, the study from r²SCAN's energies, in the same gap, has (+1/−1) at 3.40 eV.", "At a charge of +1, it has 4 Ge at 1.91 to 2.10 Å, where N had 4 Ge at 1.89 to 1.99 Å. At a charge of −1, it has 3 Ge at 1.94 to 1.98 Å, where N had 4 Ge at 1.89 to 1.99 Å (of which 1 Ge is now 2.90 Å away), and one Ge atom has moved 0.9 Å away from the defect's site.", "The level (+1/−1) lies so near the conduction-band bottom that the charge −1 may not be stable. HSE06 often makes so wide a gap too narrow, by a few tenths of an eV or, in the widest, by over 2 eV, so levels may lie further from one edge or both than is given, and one just inside the true gap may be missed.", "The remaining notes are on the crystal's structure and ground state.", "The crystal lies 108 meV per atom above another structure of this formula, one from the Materials Project in space group P31c."]}, "run_times": {"this_property": ["Our DFT code, r²SCAN single point (14 atoms, 4×4×4 k-mesh): 5 s on 4 vCPUs (AMD EPYC).", "Our DFT code, HSE06 single point with band energies (14 atoms, 4×4×4 k-mesh, bands at 1 k-point): 16 s on 16 vCPUs (AMD EPYC).", "Our DFT code, r²SCAN single point with band energies (14 atoms, 5×5×5 k-mesh, bands at 4 k-points): 6 s on 4 vCPUs (AMD EPYC).", "Our DFT code, r²SCAN DFPT Γ-point phonons, permittivity and Born charges with their ground state (14 atoms, 5×5×5 k-mesh, further k-points of its own for the field's response): 42 s on 4 vCPUs (AMD EPYC 9R45).", "pydefect, finite-size charge corrections, 14 runs: 2 to 3 s each on 4 vCPUs (AMD EPYC), summing to 35 s.", "Its runs, timed or not, include those on the perfect crystal, and the semilocal search for the defect's structures."]}}